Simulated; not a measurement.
{"formula": "In4ICl3", "space_group": "Cmmm", "property": "refractive index and optical absorption", "method": {"name": "r²SCAN+rVV10 by independent particles, moved to HSE06's gap, without excitons, local fields, phonons or spin–orbit coupling", "program": "dft", "known_error": "In our tests on 54 crystals with direct gaps over 1.2 eV, it missed the refractive index measured below the gap by 3% on average, while Abbe numbers were about a quarter too high, and absorption near the edge was often only half the measured."}, "notes": ["If p, d or f levels of I form a band edge, spin–orbit coupling mixes them, which can brighten a weak or forbidden transition, though not one that parity forbids, and can shrink the spread between polarisations.", "The onsets share the error of HSE06's gap. In our tests on 31 oxides and halides of Zn, Cd, Ga, In, Ge, Sn or Sb, HSE06's gap was nearly always narrower than the measured one, by 0.55 eV on average."], "caution": "Some of these results are doubtful; see the notes after them.", "structure": {"cell": {"a": 8.825, "b": 12.935, "c": 4.724}, "sites": [["In", "4g", 0.2276, 0, 0], ["In", "4j", 0, 0.2398, 0.5], ["I", "2c", 0.5, 0, 0.5], ["Cl", "2d", 0, 0, 0.5], ["Cl", "4e", 0.25, 0.25, 0]], "relaxed_in": "r²SCAN+rVV10", "starting_structure": "a calculated one from the Alexandria database"}, "values": {"refractive_index_at_long_wavelengths": 2.46, "electronic_permittivity": 6.06, "refractive_index_at_589_nm": 2.79, "refractive_index_at_589_nm_by_polarisation": {"along a": 2.78, "along b": 2.79, "along c": 2.82}, "birefringence_at_long_wavelengths": 0.019, "birefringence_at_589_nm": 0.032, "abbe_number": null, "onset_of_direct_absorption_at_1_per_μm_eV": 1.7, "onset_above_band_gap_eV": 0.29, "onset_of_direct_absorption_at_10_per_μm_eV": 2.62, "direct_absorption_at_589_nm_per_μm": 4.5, "efficiency_of_an_ideal_solar_cell_0.5_μm_thick_by_direct_absorption_percent": 24.2}, "ground_state": {"method": "r²SCAN+rVV10", "program": "dft", "energy_above_hull_meV_per_atom": 102, "magnetic_order": "none"}, "notes_on_the_results": {"notes": ["Every transition is moved up by 0.42 eV, which makes the least direct gap 1.40 eV, as in HSE06. That is also its band gap.", "The transition across r²SCAN+rVV10's least direct gap, at Γ, is weak: its Kane energy 2|p|²/m is 0.23 eV, as a mean over polarisations (0.00 along a, 0.68 along b and 0.00 along c). The first transition at that point whose mean Kane energy is 1 eV or more lies 0.30 eV higher.", "Some polarisation reaches 1 per μm at 1.59 eV, and at 1.77 eV all of them do, a spread of 0.18 eV. By axis, it is first reached at 1.68 eV along a, 1.59 eV along b and 1.77 eV along c.", "Up to 8 eV, the mean ε₂, smoothed by 0.1 eV, has a peak of 9.2 at 4.9 eV.", "Light of 589 nm lies above the direct gap, so the index there is the real part of a complex one, which we haven't tested and which can change fast with the wavelength. The mean index rises by 0.1086 from 656 to 486 nm, for an Abbe number of 16.5, which doesn't count, since the crystal absorbs at or near those wavelengths.", "Sunlight (AM1.5G) offers 32.7 mA/cm² above the band gap of 1.40 eV, of which a film 500 nm thick on a mirror, with no reflection at its front, absorbs 23.9. With only the radiative loss of a perfect absorber with that gap, a film's efficiency would be 24.2%.", "The remaining notes are on the crystal's structure and ground state.", "At its size, the gap in r²SCAN+rVV10 is typically 20 to 40% too narrow, by our tests, and can be under half the real one."]}, "run_times": {"this_property": ["HSE06 single point (8 atoms, 54 k-points): 21 s on 16 vCPUs (Intel Xeon).", "r²SCAN+rVV10 single point with independent-particle optics (8 atoms, 120 k-points, 60-point k-mesh for the optics, 92 bands, k·p interpolation between the k-points): 76 s on 4 vCPUs (Intel Xeon).", "r²SCAN+rVV10 single point with independent-particle optics (8 atoms, 120 k-points, 1 k-point for the optics, 14 empty bands): 33 s on 4 vCPUs (Intel Xeon).", "Together these used 13 vCPU-minutes."]}}